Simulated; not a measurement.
{"formula": "RbMnSbSe3", "space_group": "Cmc2_1", "property": "electric field gradients and quadrupole couplings", "method": {"name": "r²SCAN+rVV10", "program": "dft", "known_error": "In our tests on 74 crystals, none a known magnet or with a U, 83 quadrupole couplings lay typically 10% from the measured ones, but small ones can be far off, and in four salts with nearly degenerate d orbitals Fe's Mössbauer splittings were mostly 1.6 to 3 times too large."}, "notes": ["The gradients are for atoms at rest. Vzz is the tensor's principal value of largest size. A coupling is the size of eQVzz/h, for the isotope's tabulated quadrupole moment Q (Stone, IAEA, INDC(NDS)-0833, 2021). A site's number counts its element's sites in the structure's order.", "Spin–orbit coupling is left out, which can move the gradients at and beside Sb. In our tests it moved some heavy elements' by next to nothing, and Bi's in Bi₂Se₃ by over half.", "The gradients are those of the magnetic state, whose order, uneven filling of the orbitals or slight distortion can give a site a gradient or an asymmetry that the structure's symmetry forbids. Where it makes a site's atoms differ, the largest is given. An NQR line leaves out the hyperfine field of that order, which would split it.", "The remaining notes are on the crystal's structure and ground state.", "Without a U, the gap in r²SCAN+rVV10 of a compound with moments on an open d shell can be several times too narrow.", "r²SCAN+rVV10 can choose the wrong magnetic order, or give one to a crystal that really has none."], "values": {"sites": {"Rb": {"Vzz_1e21_V_per_m2": 1.84, "asymmetry": 0.38, "isotope": "87Rb", "quadrupole_coupling_size_MHz": 5.94, "highest_NQR_line_MHz": 3.04}, "Mn": {"Vzz_1e21_V_per_m2": -2.84, "asymmetry": 0.21, "isotope": "55Mn", "quadrupole_coupling_size_MHz": 22.6, "highest_NQR_line_MHz": 6.73}, "Sb": {"Vzz_1e21_V_per_m2": -3.5, "asymmetry": 0.37, "Vzz_axis": "at 31° to its shortest bond (to Se)", "isotope": "121Sb", "quadrupole_coupling_size_MHz": 46.0, "highest_NQR_line_MHz": 13.4}, "Se1": {"Vzz_1e21_V_per_m2": -9.2, "asymmetry": 0.13}, "Se2": {"Vzz_1e21_V_per_m2": -8.92, "asymmetry": 0.33}, "Se3": {"Vzz_1e21_V_per_m2": 23.5, "asymmetry": 0.23}}}, "structure": {"cell": {"a": 4.158, "b": 14.998, "c": 11.157}, "sites": [["Rb", "4a", 0, 0.2402, 0], ["Mn", "4a", 0, 0.0424, 0.4971], ["Sb", "4a", 0, 0.4975, 0.7457], ["Se", "4a", 0, 0.1268, 0.6905], ["Se", "4a", 0, 0.129, 0.3051], ["Se", "4a", 0, 0.4432, 0.5169]], "relaxed_in": "r²SCAN+rVV10", "starting_structure": "a calculated one, made by putting other elements into a structure from the Materials Project or the Crystallography Open Database and relaxing it with the learned potential PET-OMat"}, "ground_state": {"method": "r²SCAN+rVV10", "program": "dft", "energy_above_hull_meV_per_atom": 41, "magnetic_order": "antiferromagnetic"}, "notes_on_the_results": {"notes": ["By Löwdin's projections, Sb's p orbital along the axis of Vzz holds 0.82 electrons, and the two across it 0.82 each on average. These counts move charge from anions to cations, so they compare only between sites with like neighbours, and to about 0.03 electron. In our tests an imbalance of under 0.2 electron followed the gradient poorly."]}, "run_times": {"this_property": ["r²SCAN+rVV10 single point with electric field gradients (24 atoms, 60 k-points, spin-polarised): 88 s on 16 vCPUs (Intel Xeon).", "r²SCAN+rVV10 single point (24 atoms, 60 k-points, spin-polarised): 6.0 min on 16 vCPUs (Intel Xeon).", "Together these used 2.0 vCPU-hours."]}}